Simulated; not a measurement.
{"film": "amorphous In–Ga–Zn oxide (In:Ga:Zn = 1:3:6)", "defect": "one added H", "series": "Added H atoms in amorphous In–Ga–Zn oxide (In:Ga:Zn = 1:3:6), from site to site", "method": "Plane-wave PAW DFT in our DFT code, at the one k-point (¼, ¼, ¼) and at the film's own fixed lattice. r²SCAN found the structures, with the middle of a smooth cutoff at 330 eV in the searches and then at 540 eV. HSE06, DD-PBE0 and HISS are single points at those structures, at 510 eV. DD-PBE0 has 1/ε∞ = 0.288 of exact exchange, by the film's calculated ε∞, and HISS is a double range-separated hybrid. An even number of electrons was relaxed without spin, and then tested for a lower magnetic state in r²SCAN, but in the hybrids only at saddles with a narrow gap. \"HSE06, relaxed\" is no single point, but has each structure converged again in HSE06. At each charge DFT relaxed starting structures about the site, and for a full shell that stayed there a learned potential proposed more. The lowest form at the site was taken, which needn't be the lowest in the cell. Where hops were searched, it then settled, step by step, into any lower minimum that it reaches with its electrons kept, either over less than 0.2 eV or, if that minimum is no hop away, by a way no higher than its lowest hop. Values are for the settled form unless they say otherwise. H was searched throughout one sphere, of radius 3.5 Å about an O, so its forms lie at different places. At +1 it's a hydroxyl. At −1 it was searched as H⁻ on metal, and separately as a hydroxyl beside two electrons that metals trap within 4.2 Å of the H, and a level takes the lower of those in each method unless it says otherwise. That second search mostly began by drawing two metals together as the O between them made way. It had no learned potential, hops or settling, so how fast its form arises is unknown, and charge 0 wasn't started from it. A hop moves an O or H by over 1.5 Å to another site, or changes what an H is bonded to. It keeps any trapped electrons at every minimum and saddle on its way, and in r²SCAN has a barrier back of at least 0.15 eV. Its barrier is r²SCAN's highest saddle over the start, with no zero-point energy or correction for images. Where it has several, those within 0.1 eV of that one were tested too, and some lower ones, as where its prefactor is large. Its rate adds the waiting time over any of them that lengthens the wait by a quarter or more in some method. An untested one may still be the slowest. A rate is along that one way, and counts no time in any minimum but the start. A hop's end may fall further. A single hop may be undone, so these aren't the activation energies of diffusion. Climbing-image nudged elastic bands (NEBs) ran towards the likeliest neighbouring minima. A saddle was sought at each hump, and any that converged was relaxed down both sides, until saddles, or NEBs with no hump, joined the two ends, or a few rounds had run. The lowest hops found are given, with each sort of end in turn. Rates are from harmonic transition-state theory with quantum modes and no thermal expansion, times Skodje and Truhlar's tunnelling factor for a parabolic barrier. A prefactor is one saddle's rate divided by exp(−barrier/kT), so it includes the zero-point energy, which the barrier leaves out. Every method's rate has r²SCAN's prefactor, in which any other mode within 15 cm⁻¹ of zero counts as 15. The modes are the whole cell's, at the lower cutoff. Structures and charges are r²SCAN's. In, Ga and Zn count as bonded to O within 2.65, 2.35 and 2.5 Å, and to H within 2.45, 2.2 and 2.25. A bond to O is broken or made if it passes that by 0.15 Å on both sides. Coordinates are in Å from the O, the vacant site, the H or the middle of two H.", "film's_making": "The film is modelled by 8 cubic, periodic and stoichiometric cells of 154 atoms, with no surface and no hydrogen of their own. A learned potential cooled each from a melt, at 10 K/ps from 1,900 to 700 K, at no pressure. r²SCAN relaxed the cells to zero pressure, though a cube keeps a shear stress of about 1 GPa, and aged them: it put a vacancy (neutral, and +2) or a proton at each O, or a hydride beside each metal atom, relaxed, undid that and relaxed again, and kept any form that was over 0.04 eV lower with no O–O or metal–metal bond. A wider search can still find lower ones. A sputtered or ALD film isn't made so, and its structure may differ.", "known_errors": "At 34 sites r²SCAN's search was repeated with twice the effort and another seed. Of their 50 lowest barriers, 37 stayed within 0.05 eV. The rest moved by a median of 24%, and three several-fold, mostly as the defect began in another form. At the full cutoff and with opposite finite differences, 12 hops' r²SCAN prefactors moved by 0.08 of a decade (root mean square; 20%), but the harmonic approximation itself wasn't tested. Converged again in cells eight times as large, in r²SCAN at the lower cutoff, 61 barriers moved by 0.10 eV (root mean square; 12% of their mean), and most where the defect rearranges the film widely. Nine more had saddles whose filled level lay over r²SCAN's conduction edge or within 0.3 eV of it, and at least four of those ionised. Even with their electrons kept at the defect, the nine fell by 25% on average (17% in HSE06 at those structures), and two by over 75%. At the same structures, 31 r²SCAN barriers differed in VASP by 0.05 eV (root mean square; 6%). Against the RPA at the same structures, 36 barriers of defects with H were on average 12% lower in r²SCAN, and 7 to 8% in HSE06 and DD-PBE0, while HISS's scattered by 12%. For 24 of bare vacancies, the root mean square difference was 5% in HSE06 and DD-PBE0, 10% in r²SCAN and 14% in HISS. ", "lab_check": "We found no measurement of single hops in a film, or of H⁻'s, so only H⁺'s long-range diffusion was tested. For H⁺ in crystalline In₂O₃, HSE06's diffusivity at 450 °C was 6 times the measured one, within our bar of 30 times, but its activation energy was 44% (0.21 eV) too high, which misses our bar of 25%. In amorphous InGaZnO₄, HSE06's diffusivity (a geometric mean of eight cells) was off from four measured ones by a factor of 12 (from the logarithms' root mean square), within the bar of 30, being about 12 times too low at 100 °C and 19 times too high at 400. Its activation energy was 54% (0.44 eV) over the slope through those four, which misses the bar of 25%, and the other methods' were 46 to 68% over. The search was widened after the first comparison, in which HSE06 had a factor of 14 and 61%. The four are from one study, by way of a later paper's figure, of films rich in H whose ratio we took to be 1:1:1, and don't lie on one line: deuterium's slope up to 200 °C is 0.89 eV, and H's from 300 °C is 1.29. In crystalline ZnO, where we set no bar as measured slopes disagree, HSE06's diffusivity at 300 °C was about 85 times two measured ones, which traps may lower. Models of films' anneals and transistors' drift that were built on like calculations have missed their tests against measurements.", "cell": {"atoms": "In7 Ga21 Zn42 O84", "side_Å": 12.36, "film's_density_g/cm³": 5.44}, "site": "cell 5, site 132, an O that was chosen at random, apart from its cell's others", "charges": [{"charge": "+1", "start": {"hydrogen_is": "a hydroxyl", "hydrogen": [{"nearest_O_Å": 1.022, "next_O_Å": 1.51, "between_those_O_Å": 2.53, "nearest_O's_metals": "Ga at 1.87 Å (5 O), Zn at 2.05 Å (4 O)", "Bader_charge_e": 0.63}]}, "search": "33 relaxations at neighbouring places, 66 NEBs and 74 saddles", "hops": [{"hop": "the proton moves to another O", "saddles_on_the_way": 2, "H_moves_Å": [3.98], "film's_change": {"furthest_move": "O by 1.19 Å", "move_over_0.5_Å": "2 O, 2 Zn and 1 Ga", "bonds_broken": "2 Zn–O", "bonds_made": "1 Ga–O and 1 Zn–O"}, "saddle": {"its_unstable_mode_moves_most": "O", "hydrogen": [{"nearest_O_Å": 0.984, "next_O_Å": 1.88, "between_those_O_Å": 2.84, "nearest_O's_metals": "Ga at 1.91 Å (4 O), Zn at 2.00 Å (4 O), Zn at 2.42 Å (5 O)", "Bader_charge_e": 0.58}], "moving_O's_metals": "Ga at 1.80 Å (4 O), Zn at 1.96 Å (4 O), Ga at 2.35 Å (5 O)", "atoms_within_3.5_Å_of_the_moving_O_xyz": "O 0.00 0.00 0.00; Ga -0.88 -1.58 0.03; H 0.73 -1.06 -1.37; Zn 1.70 0.92 -0.33; Ga -0.65 0.09 2.26; O 1.06 -0.51 2.46; O -1.82 -1.28 1.59; Ga 1.80 -1.66 1.25; O 0.49 -2.73 0.52; O 0.92 -1.51 -2.23; O -2.22 1.50 -1.13; O 2.87 -0.65 0.09; O -1.12 1.88 2.00; O 1.92 1.47 -2.19; O -1.61 -2.67 -1.25; Zn 0.90 0.19 -3.28; Zn -2.60 2.09 0.70; O 1.91 2.82 0.28; Zn 0.52 2.94 1.67", "imaginary_wavenumber_cm⁻¹": 71}, "end": {"hydrogen_is": "a hydroxyl", "hydrogen": [{"nearest_O_Å": 0.978, "next_O_Å": 2.06, "between_those_O_Å": 3.03, "nearest_O's_metals": "Zn at 2.04 Å (4 O), Ga at 2.13 Å (5 O), Ga at 2.15 Å (5 O)", "Bader_charge_e": 0.58}]}, "end_over_the_start_eV": {"r²SCAN": 0.71, "HSE06": 0.73, "DD-PBE0": 0.72, "HISS": 0.65, "HSE06, relaxed": 0.73}, "barrier_eV": {"r²SCAN": 1.06, "HSE06": 1.06, "DD-PBE0": 1.05, "HISS": 1.03, "HSE06, relaxed": 1.06}, "barrier's_range_across_methods": {"eV": 0.03, "percent_of_their_mean": 3}, "zero-point_change_eV": 0.03, "rates": {"100 °C": {"prefactor_THz": 1.0, "log10_of_the_rate_per_second": {"r²SCAN": -2.3, "HSE06": -2.3, "DD-PBE0": -2.1, "HISS": -1.9, "HSE06, relaxed": -2.3}, "range_in_decades": 0.4, "H's_rate_over_D's": 0.8}, "250 °C": {"prefactor_THz": 1.4, "log10_of_the_rate_per_second": {"r²SCAN": 1.9, "HSE06": 2.0, "DD-PBE0": 2.1, "HISS": 2.2, "HSE06, relaxed": 1.9}, "range_in_decades": 0.3, "H's_rate_over_D's": 0.8}, "400 °C": {"prefactor_THz": 1.7, "log10_of_the_rate_per_second": {"r²SCAN": 4.3, "HSE06": 4.3, "DD-PBE0": 4.4, "HISS": 4.5, "HSE06, relaxed": 4.3}, "range_in_decades": 0.2, "H's_rate_over_D's": 0.9}}}, {"hop": "the proton moves to another O", "saddles_on_the_way": 6, "H_moves_Å": [1.49], "film's_change": {"furthest_move": "O by 1.54 Å", "move_over_0.5_Å": "6 O and 2 Zn", "bonds_broken": "2 Ga–O and 3 Zn–O", "bonds_made": "1 Ga–O and 3 Zn–O"}, "saddle": {"its_unstable_mode_moves_most": "H", "hydrogen": [{"nearest_O_Å": 1.163, "next_O_Å": 1.3, "between_those_O_Å": 2.45, "nearest_O's_metals": "Ga at 1.91 Å (5 O), Ga at 2.10 Å (5 O), Zn at 2.11 Å (4 O)", "Bader_charge_e": 0.62}], "atoms_within_3.5_Å_of_the_moving_H_xyz": "H 0.00 0.00 0.00; O 0.12 -1.05 0.48; O 0.11 1.23 -0.39; Zn 2.14 -0.47 0.31; Ga -1.10 1.04 -1.75; O -2.33 0.07 -0.79; Zn 0.64 1.63 1.76; O -1.00 0.73 2.24; Ga -0.81 -1.15 2.36; O 2.28 -0.14 -1.59; Zn 1.76 1.78 -1.27; Ga -0.51 -2.79 -0.01; Zn -2.53 0.85 1.01; O 2.37 1.48 0.76; Zn 1.10 -1.27 -2.63; O -0.28 0.12 -3.11; O 0.73 -2.88 -1.57; O -1.85 -2.52 1.48", "imaginary_wavenumber_cm⁻¹": 763}, "end": {"hydrogen_is": "a hydroxyl", "hydrogen": [{"nearest_O_Å": 0.984, "next_O_Å": 1.83, "between_those_O_Å": 2.81, "nearest_O's_metals": "Ga at 1.89 Å (4 O), Zn at 1.96 Å (4 O)", "Bader_charge_e": 0.59}]}, "end_over_the_start_eV": {"r²SCAN": 0.77, "HSE06": 0.76, "DD-PBE0": 0.73, "HISS": 0.6, "HSE06, relaxed": 0.76}, "barrier_eV": {"r²SCAN": 1.09, "HSE06": 1.12, "DD-PBE0": 1.09, "HISS": 0.98, "HSE06, relaxed": 1.12}, "barrier's_range_across_methods": {"eV": 0.14, "percent_of_their_mean": 13}, "zero-point_change_eV": -0.02, "rates": {"100 °C": {"prefactor_THz": 11.0, "log10_of_the_rate_per_second": {"r²SCAN": -1.8, "HSE06": -2.1, "DD-PBE0": -1.8, "HISS": -0.2, "HSE06, relaxed": -2.1}, "range_in_decades": 1.9, "H's_rate_over_D's": 3.2}, "250 °C": {"prefactor_THz": 6.4, "log10_of_the_rate_per_second": {"r²SCAN": 2.3, "HSE06": 2.0, "DD-PBE0": 2.3, "HISS": 3.3, "HSE06, relaxed": 2.0}, "range_in_decades": 1.3, "H's_rate_over_D's": 2.2}, "400 °C": {"prefactor_THz": 4.9, "log10_of_the_rate_per_second": {"r²SCAN": 4.5, "HSE06": 4.3, "DD-PBE0": 4.5, "HISS": 5.3, "HSE06, relaxed": 4.3}, "range_in_decades": 1.0, "H's_rate_over_D's": 1.9}}}, {"hop": "the proton moves to another O", "saddles_on_the_way": 3, "H_moves_Å": [2.12], "film's_change": {"furthest_move": "O by 1.18 Å", "move_over_0.5_Å": "3 O and 1 Zn", "bonds_broken": "1 In–O, 1 Ga–O and 1 Zn–O"}, "saddle": {"its_unstable_mode_moves_most": "H", "hydrogen": [{"nearest_O_Å": 1.166, "next_O_Å": 1.26, "between_those_O_Å": 2.35, "nearest_O's_metals": "Ga at 1.87 Å (4 O), Zn at 2.05 Å (4 O), In at 2.27 Å (5 O)", "Bader_charge_e": 0.62}], "atoms_within_3.5_Å_of_the_moving_H_xyz": "H 0.00 0.00 0.00; O 0.45 1.06 -0.20; O -0.99 -0.79 -0.01; In -1.30 0.78 -1.62; Zn 0.06 1.80 1.67; Zn -0.48 -2.34 -1.03; Zn -1.67 -0.91 1.78; O 2.62 -0.39 0.92; Ga 1.55 2.03 -1.37; O 0.92 -1.93 2.03; Ga 2.15 -2.12 0.49; O -1.35 0.88 2.65; O -2.01 2.35 -0.33; O -0.07 -1.56 -2.72; Ga 1.87 -0.39 2.75; O 1.97 0.81 -2.68", "imaginary_wavenumber_cm⁻¹": 883}, "end": {"hydrogen_is": "a hydroxyl", "hydrogen": [{"nearest_O_Å": 0.992, "next_O_Å": 1.67, "between_those_O_Å": 2.52, "nearest_O's_metals": "Zn at 1.96 Å (4 O), Zn at 1.96 Å (4 O), In at 2.44 Å (5 O)", "Bader_charge_e": 0.61}]}, "end_over_the_start_eV": {"r²SCAN": 0.92, "HSE06": 0.94, "DD-PBE0": 0.96, "HISS": 1.02, "HSE06, relaxed": 0.94}, "barrier_eV": {"r²SCAN": 1.14, "HSE06": 1.18, "DD-PBE0": 1.21, "HISS": 1.3, "HSE06, relaxed": 1.18}, "barrier's_range_across_methods": {"eV": 0.16, "percent_of_their_mean": 13}, "zero-point_change_eV": -0.1, "rates": {"100 °C": {"prefactor_THz": 610.0, "log10_of_the_rate_per_second": {"r²SCAN": -0.6, "HSE06": -1.2, "DD-PBE0": -1.6, "HISS": -2.7, "HSE06, relaxed": -1.2}, "range_in_decades": 2.1, "H's_rate_over_D's": 3.4}, "250 °C": {"prefactor_THz": 250.0, "log10_of_the_rate_per_second": {"r²SCAN": 3.4, "HSE06": 3.0, "DD-PBE0": 2.7, "HISS": 1.9, "HSE06, relaxed": 3.0}, "range_in_decades": 1.5, "H's_rate_over_D's": 2.4}, "400 °C": {"prefactor_THz": 160.0, "log10_of_the_rate_per_second": {"r²SCAN": 5.7, "HSE06": 5.4, "DD-PBE0": 5.1, "HISS": 4.5, "HSE06, relaxed": 5.4}, "range_in_decades": 1.2, "H's_rate_over_D's": 2.0}}}], "notes": ["It also shifts to and from a neighbouring place, over less than 0.2 eV and with too low a barrier back to count as a hop."]}, {"charge": "−1", "start": {"hydrogen_is": "H on metal", "hydrogen": [{"nearest_O_Å": 2.469, "its_metals": "Zn at 1.58 Å (3 O), In at 2.23 Å (5 O)", "Bader_charge_e": -0.44}]}, "search": "22 relaxations at neighbouring places, 13 NEBs and 19 saddles", "ionising": "It can give electrons to the conduction band, as it becomes a hydroxyl. In r²SCAN the lowest such way found has its top 1.44 eV over the start. That is only an upper bound, and has no rate, since the band lies well over its true edge at this k-point.", "hops": [{"hop": "H moves among the metals", "saddles_on_the_way": 2, "H_moves_Å": [4.86], "film's_change": {"furthest_move": "O by 1.62 Å", "move_over_0.5_Å": "3 O and 2 Zn", "bonds_broken": "3 Zn–O", "bonds_made": "3 Zn–O"}, "saddle": {"its_unstable_mode_moves_most": "H", "hydrogen": [{"nearest_O_Å": 2.298, "its_metals": "Zn at 1.64 Å (4 O), Zn at 1.82 Å (4 O)", "Bader_charge_e": -0.45}], "atoms_within_3.5_Å_of_the_moving_H_xyz": "H 0.00 0.00 0.00; Zn -0.05 -0.03 -1.64; Zn -1.16 1.15 0.81; O 1.80 -0.05 1.43; O -1.38 1.55 -1.10; Ga 0.43 -1.02 2.11; O -1.00 0.07 2.44; O 1.76 -1.34 -1.43; Ga 2.66 -0.06 -0.36; O 0.02 -2.49 1.10; O -1.07 -1.74 -1.88; Zn 0.37 -2.86 -0.85; Zn -2.67 -1.20 -0.85; O 0.52 0.62 -3.35; O -0.75 2.94 1.67", "imaginary_wavenumber_cm⁻¹": 102}, "end": {"hydrogen_is": "H on metal", "hydrogen": [{"nearest_O_Å": 2.284, "its_metals": "Ga at 1.61 Å (5 O), Zn at 1.74 Å (4 O)", "Bader_charge_e": -0.41}]}, "end_over_the_start_eV": {"r²SCAN": 0.02, "HSE06": 0.02, "DD-PBE0": 0.06, "HISS": 0.16, "HSE06, relaxed": 0.03}, "barrier_eV": {"r²SCAN": 0.6, "HSE06": 0.56, "DD-PBE0": 0.56, "HISS": 0.6, "HSE06, relaxed": 0.56}, "barrier's_range_across_methods": {"eV": 0.05, "percent_of_their_mean": 8}, "zero-point_change_eV": -0.01, "rates": {"100 °C": {"prefactor_THz": 43.0, "log10_of_the_rate_per_second": {"r²SCAN": 5.5, "HSE06": 6.1, "DD-PBE0": 6.0, "HISS": 5.6, "HSE06, relaxed": 6.1}, "range_in_decades": 0.6, "H's_rate_over_D's": 1.0}, "250 °C": {"prefactor_THz": 46.0, "log10_of_the_rate_per_second": {"r²SCAN": 7.9, "HSE06": 8.3, "DD-PBE0": 8.2, "HISS": 7.9, "HSE06, relaxed": 8.3}, "range_in_decades": 0.5, "H's_rate_over_D's": 1.0}, "400 °C": {"prefactor_THz": 47.0, "log10_of_the_rate_per_second": {"r²SCAN": 9.2, "HSE06": 9.5, "DD-PBE0": 9.4, "HISS": 9.2, "HSE06, relaxed": 9.5}, "range_in_decades": 0.4, "H's_rate_over_D's": 1.0}}}, {"hop": "H moves among the metals", "saddles_on_the_way": 1, "H_moves_Å": [2.27], "film's_change": {"furthest_move": "O by 1.61 Å", "move_over_0.5_Å": "4 O and 1 Zn", "bonds_broken": "1 Ga–O and 4 Zn–O", "bonds_made": "6 Zn–O"}, "saddle": {"its_unstable_mode_moves_most": "H", "hydrogen": [{"nearest_O_Å": 2.338, "its_metals": "Zn at 1.78 Å (5 O), Zn at 1.88 Å (4 O)", "Bader_charge_e": -0.47}], "atoms_within_3.5_Å_of_the_moving_H_xyz": "H 0.00 0.00 0.00; Zn 1.47 -0.49 -0.87; Zn -1.27 1.04 -0.91; O 1.96 -0.09 1.27; Ga 0.58 -1.39 1.80; O 0.14 0.60 -2.29; Ga -2.25 -0.98 0.49; O -2.22 0.80 0.93; O -0.98 -2.20 1.08; O -2.17 -0.85 -1.42; O 0.60 -2.34 -1.61; Ga 1.80 1.54 2.02; O -0.32 -0.47 3.15; Zn 1.16 2.20 -2.04; Ga -1.07 -2.09 -2.26; O 0.21 2.39 2.22; O 2.79 1.16 -1.50; In -1.44 1.30 2.81", "imaginary_wavenumber_cm⁻¹": 142}, "end": {"hydrogen_is": "H on metal", "hydrogen": [{"nearest_O_Å": 2.359, "its_metals": "Ga at 1.62 Å (3 O), Zn at 1.76 Å (5 O)", "Bader_charge_e": -0.45}]}, "end_over_the_start_eV": {"r²SCAN": 0.63, "HSE06": 0.61, "DD-PBE0": 0.63, "HISS": 0.7}, "barrier_eV": {"r²SCAN": 0.96, "HSE06": 0.97, "DD-PBE0": 1.01, "HISS": 1.19, "HSE06, relaxed": 0.97}, "barrier's_range_across_methods": {"eV": 0.23, "percent_of_their_mean": 22}, "zero-point_change_eV": -0.07, "rates": {"100 °C": {"prefactor_THz": 290.0, "log10_of_the_rate_per_second": {"r²SCAN": 1.5, "HSE06": 1.4, "DD-PBE0": 0.8, "HISS": -1.6, "HSE06, relaxed": 1.3}, "range_in_decades": 3.1, "H's_rate_over_D's": 1.2}, "250 °C": {"prefactor_THz": 210.0, "log10_of_the_rate_per_second": {"r²SCAN": 5.0, "HSE06": 5.0, "DD-PBE0": 4.6, "HISS": 2.8, "HSE06, relaxed": 5.0}, "range_in_decades": 2.2, "H's_rate_over_D's": 1.1}, "400 °C": {"prefactor_THz": 180.0, "log10_of_the_rate_per_second": {"r²SCAN": 7.0, "HSE06": 7.0, "DD-PBE0": 6.7, "HISS": 5.3, "HSE06, relaxed": 7.0}, "range_in_decades": 1.7, "H's_rate_over_D's": 1.1}}, "notes": ["At the end, relaxing in HSE06 led to another structure, with a move of 0.7 Å, so that has no value."]}]}], "note_on_the_runs": "A run of rough relaxations has up to four, with the time of all and the steps of the longest.", "run_times": ["rough r²SCAN relaxations of a search, in our DFT code, 15 runs (155 atoms): 87 to 560 s each on 8 vCPUs (AMD EPYC).", "rough r²SCAN bands, with their saddles and descents, in our DFT code, 79 runs (155 atoms): 89 to 1,748 s each on 8 vCPUs (AMD EPYC, Intel Xeon).", "r²SCAN saddle search and single point, in our DFT code, 6 runs (155 atoms): 148 to 465 s each on 8 vCPUs (AMD EPYC).", "single points in HSE06, DD-PBE0, HISS, with the search for lower states, in our DFT code, 10 runs (155 atoms): 34 to 54 s each on one H200.", "HSE06 saddle search and single point, in our DFT code, 5 runs (155 atoms): 21 to 42 s each on one H200.", "r²SCAN relaxation and single point, in our DFT code, 5 runs (155 atoms): 149 to 208 s each on 8 vCPUs (AMD EPYC).", "HSE06 relaxation and single point, in our DFT code, 5 runs (155 atoms): 19 to 26 s each on one H200.", "the whole cell's rough r²SCAN force constants, by finite differences, in our DFT code, 7 runs (155 atoms): 127 to 155 s each on one H200."]}